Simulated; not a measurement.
{"series": "Si2Cl6* → SiCl2SiCl3* + Cl* on NiSi(111)", "what_changes": "the layer that covers the face", "about": "These values are gathered from the members' own records, and the series may have further members that aren't given here. A pair of members is compared in the methods that have both. The methods disagree on it if two put it in opposite orders, each by more than any stated margin, and it's otherwise too close to tell if one is within that margin. Signs are counted likewise. A percentage is null where the mean size is within the margin. Agreement between methods doesn't show that they're right.", "quantities": [{"quantity": "the top above the free molecule, in eV", "methods_and_checks": ["Plane-wave PAW DFT. rev-vdW-DF2 made the structures and vibrations, from starts that learned potentials proposed, and r²SCAN+rVV10, optB88-vdW and RPBE are single points on those structures. optB88-vdW is close kin to rev-vdW-DF2, so their agreement shows little. RPBE has no dispersion, so it binds large fragments too weakly, to the slab and to each other. A star marks what is adsorbed. Energies are electronic, with no zero-point energy unless they say so. PET-MAD ran with D3 dispersion. A covered cell keeps its whole layer, and no barrier to getting through that is counted. Against 15 barriers of small molecules on Ru, Rh, Ir and NiAl, derived from measurements (three are those of functionals that match molecular beams, one of them RPBE), the mean absolute error was 0.41 eV (46% of the mean size) in rev-vdW-DF2, 0.50 (55%) in r²SCAN+rVV10, 0.35 (39%) in optB88-vdW and 0.16 (18%) in RPBE. On average rev-vdW-DF2 put the 7 from the gas 0.56 eV (77%) too low, the 5 splittings on the surface 0.29 eV (31%) too low and the 3 recombinations 0.28 eV (22%) too high. In rev-vdW-DF2, 29 differences between them of over 0.2 eV (0.87 on average) were 58% off, and 86% had the right sign. So rev-vdW-DF2 missed our pass mark (0.2 eV and 25%, with differences under 50% off and 85% right in sign). RPBE met it. Trends between faces are barely tested. No measured case had a halogen, a precursor or a large ligand, or was on Mo or a silicide. That check is of clean faces. Among spectators only two values were checked, water's binding among O on Ru and CO's barrier to burning among O on Rh (with 0.44 of a layer, against the measured 0.5), and the mean absolute error was 0.18 eV (20% of the mean size) in rev-vdW-DF2, 0.33 (37%) in r²SCAN+rVV10, 0.18 (21%) in optB88-vdW and 0.27 (30%) in RPBE. These are too few for a pass."], "members": [{"member": "none", "rev-vdW-DF2": -0.13, "r²SCAN+rVV10": -0.05, "optB88-vdW": -0.26, "RPBE": 1.27}, {"member": "iPr-dad*, 1 in the cell, or 0.6 a nm² (iPr-dad is 1,4-diisopropyl-1,4-diazabutadiene, C8H16N2)", "rev-vdW-DF2": -0.11, "r²SCAN+rVV10": -0.06, "optB88-vdW": -0.3, "RPBE": 1.47}, {"member": "iPr-amd*, 2 in the cell, or 1.3 a nm² (iPr-amd is N,N'-diisopropylacetamidinate, C8H17N2)", "rev-vdW-DF2": -0.11, "r²SCAN+rVV10": -0.03, "optB88-vdW": -0.38, "RPBE": 1.06}, {"member": "CH2CHCH2*, 2 in the cell, or 1.7 a nm²", "rev-vdW-DF2": 0.04, "r²SCAN+rVV10": 0.06, "optB88-vdW": -0.13, "RPBE": 1.58}, {"member": "(Cp)*, 3 in the cell, or 1.9 a nm² (Cp is cyclopentadienyl, C5H5)", "rev-vdW-DF2": -0.19, "r²SCAN+rVV10": -0.13, "optB88-vdW": -0.44, "RPBE": 1.51}, {"member": "Me-amd*, 3 in the cell, or 1.9 a nm² (Me-amd is N,N'-dimethylacetamidinate, C4H9N2)", "note": "Its own record lists doubts.", "rev-vdW-DF2": -0.16, "r²SCAN+rVV10": 0.01, "optB88-vdW": -0.45, "RPBE": 1.49}, {"member": "acac*, 3 in the cell, or 1.9 a nm² (acac is acetylacetonate, C5H7O2)", "rev-vdW-DF2": 0.21, "r²SCAN+rVV10": 0.23, "optB88-vdW": -0.01, "RPBE": 1.82}, {"member": "dmap*, 3 in the cell, or 1.9 a nm² (dmap is 1-dimethylamino-2-propoxide, C5H12NO)", "note": "The saddle's mode hardly changes the reacting Si–Cl distance, so it's mainly another motion, such as a turn, a slide or an approach to the slab. Its own record lists doubts. ", "rev-vdW-DF2": -0.08, "r²SCAN+rVV10": -0.05, "optB88-vdW": -0.45, "RPBE": 1.78}, {"member": "PF3*, 3 in the cell, or 2.6 a nm²", "note": "The saddle's mode hardly changes the reacting Si–Cl distance, so it's mainly another motion, such as a turn, a slide or an approach to the slab.", "rev-vdW-DF2": 0.13, "r²SCAN+rVV10": 0.1, "optB88-vdW": -0.09, "RPBE": 1.76}, {"member": "Si*, 3 in the cell, or 2.6 a nm²", "rev-vdW-DF2": -0.13, "r²SCAN+rVV10": -0.03, "optB88-vdW": -0.29, "RPBE": 1.16}, {"member": "Cl*, 6 in the cell, or 5.2 a nm²", "note": "Its own record lists doubts. ", "rev-vdW-DF2": 1.07, "r²SCAN+rVV10": 1.13, "optB88-vdW": 0.91, "RPBE": 2.91}], "agreement": {"margin": 0.05, "all methods but RPBE": {"on_each_member's_sign": {"agree": 3, "disagree": 2, "too_close_to_tell": 6}, "on_each_pair's_order": {"agree": 36, "disagree": 3, "too_close_to_tell": 16}}, "all methods": {"on_each_member's_sign": {"agree": 1, "disagree": 9, "too_close_to_tell": 1}, "on_each_pair's_order": {"agree": 29, "disagree": 13, "too_close_to_tell": 13}}, "r²SCAN+rVV10 against rev-vdW-DF2": {"on_each_member's_sign": {"agree": 5, "disagree": 0, "too_close_to_tell": 6}, "on_each_pair's_order": {"agree": 37, "disagree": 1, "too_close_to_tell": 17}, "mean_difference": 0.0582, "mean_absolute_difference_as_percent_of_the_mean_size": 29.7, "mean_absolute_difference_in_changes_between_members_as_percent_of_their_mean_size": 18.0}, "optB88-vdW against rev-vdW-DF2": {"on_each_member's_sign": {"agree": 8, "disagree": 1, "too_close_to_tell": 2}, "on_each_pair's_order": {"agree": 37, "disagree": 0, "too_close_to_tell": 18}, "mean_difference": -0.221, "mean_absolute_difference_as_percent_of_the_mean_size": 103.0, "mean_absolute_difference_in_changes_between_members_as_percent_of_their_mean_size": 25.1}, "RPBE against rev-vdW-DF2": {"on_each_member's_sign": {"agree": 3, "disagree": 7, "too_close_to_tell": 1}, "on_each_pair's_order": {"agree": 33, "disagree": 4, "too_close_to_tell": 18}, "mean_difference": 1.57, "mean_absolute_difference_as_percent_of_the_mean_size": 731.8, "mean_absolute_difference_in_changes_between_members_as_percent_of_their_mean_size": 76.4}}}]}